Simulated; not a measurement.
{"formula": "Zn2OS", "space_group": "I-42d", "property": "point defect", "of": {"defect": "interstitial O"}, "method": {"name": "r²SCAN supercell at one k-point, searched from several starting structures in PBEsol, relaxed in VASP, given its energies by single points in our DFT code, corrected for its size, and set against HSE06's band edges", "program": "VASP 6.6.1 for the supercells' structures, with our DFT code for their energies, our DFT code for the band edges and the permittivity, and pydefect 0.10.1 for the correction", "known_error": "This sort of defect wasn't checked systematically, but donors' levels deeper than 0.1 eV were 0.4 eV from measured ones on average, and anion vacancies' 0.6 eV; formation energies were 0.5 eV off for Schottky and Frenkel pairs, nearly all in halides, and a like calculation of neutral oxygen vacancies was 0.8 eV off. All those tests but the oxygen vacancies' had VASP's energies for the supercells, and not our DFT code's. The cells weren't relaxed again in our DFT code, which would usually change the energies only slightly. A capture's relaxation and emission peak are more sensitive to that."}, "notes": ["Charges from +2 to −2 were calculated, in a supercell of 64 atoms whose images lie 9.9 Å apart. There, at one mean-value k-point, away from Γ, VASP relaxed 17 defect structures with PBEsol, and then, with r²SCAN, the best at each charge that the defect held. A relaxation stops, often at its first step in the second functional, once it is predicted to gain under 4 meV more in the first or 8 meV in the second, and that gain is counted. One that runs out of steps may have up to 50 meV left. The size correction (after Kumagai and Oba) uses a static permittivity of 9.4 to 9.7 by axis.", "The remaining notes are on the crystal's structure and ground state.", "The gap of an oxide of Zn, Cd, In or tetravalent Sn in r²SCAN is often half the real one."], "caution": "Some of these results are doubtful; see the notes after them.", "values": {"host_band_gap_eV": 2.56, "stable_charges": [1, 0], "transition_levels": [{"charges": "+1/0", "above_valence_band_eV": 0.65, "below_conduction_band_eV": 1.91}], "formation_energy_with_fermi_level_at_valence_band_top_eV": {"+2": 1.79, "+1": 1.34, "0": 1.99, "-1": 5.08, "-2": 7.16}, "formation_energy_with_fermi_level_in_mid_gap_eV": 1.99, "growth_for_these_energies": {"favours_the_defect": "most", "chemical_potentials_from_elements_at_0_K_eV": {"O": -1.86}, "in_equilibrium_with": ["the phases into which the crystal would decompose, in its place", "solid ZnS from the Materials Project", "solid ZnSO₄ from the Materials Project"]}, "opposite_growth": {"chemical_potentials_from_elements_at_0_K_eV": {"O": -3.27}, "in_equilibrium_with": ["the phases into which the crystal would decompose, in its place", "elemental Zn", "solid ZnO from the Materials Project"], "adds_to_formation_energy_eV": 1.41}, "unpaired_electrons": {"+1": 1, "0": 0}, "capture_of_a_carrier": {"charge_before": 1, "captures": "electron", "zero_phonon_line_eV": 1.91, "relaxation_energy_eV": 0.92, "mean_phonon_energy_meV": 45, "huang_rhys_factor": null, "classical_barrier_to_nonradiative_capture_eV": 0.27, "emission_peak_if_radiative_eV": 1.0, "emission_width_at_300_K_eV": 0.57}}, "structure": {"cell": {"a": 4.958, "c": 9.901}, "sites": [["Zn", "8d", 0.1943, 0.25, 0.125], ["O", "4a", 0, 0, 0], ["S", "4b", 0, 0, 0.5]], "relaxed_in": "r²SCAN", "starting_structure": "a calculated one from the Open Quantum Materials Database"}, "ground_state": {"method": "r²SCAN", "program": "our DFT code", "energy_above_hull_meV_per_atom": 65, "magnetic_order": "none"}, "notes_on_the_results": {"notes": ["Aligned by the mean electrostatic potential, HSE06's valence-band top lies 0.57 eV below r²SCAN's, and its conduction-band bottom 0.26 eV above r²SCAN's, whose gap is 1.73 eV with the supercell's settings. Unless it is said below, a deep level stays put while those edges move, so its depth changes by that edge's shift.", "The formation energies and levels are from single points in our DFT code with r²SCAN, at the same k-point, on the structures that VASP relaxed: the perfect cell's and the defect's at charges of +2, +1, 0, −1 and −2. The elements' energies are our DFT code's too, as the chemical potentials are. The structures, the spins, the orbitals that decide which states count and the relaxation that follows a capture are VASP's. So are r²SCAN's own gap and band edges above.", "No negative state was found to be stable in the gap (though the crossing (0/−2) lies only 0.03 eV inside the conduction band).", "At a charge of 0, it has 1 S at 1.63 Å and 1 Zn at 1.91 Å. At a charge of +1, with one unpaired electron and 72% of the atoms' spin on one S and one O, it has 1 S at 1.58 Å.", "At a charge of −2 it or the atoms near it can rearrange, but the best such structure that was found misses being stable by 0.06 eV where it comes nearest: it has 4 Zn at 1.89 to 2.00 Å.", "These energies put the crystal 65 meV per atom above its competing phases of other formulas, so it is taken as level with them, which narrows the chemical potentials' range or fixes them. From its element at 0 K, whatever else that would form, it costs 1.86 eV less.", "At a charge of +1 the defect can capture an electron from the conduction-band bottom, which frees 1.91 eV. The atoms then move, by 6.6 amu^½ Å in mass-weighted distance, and give 0.92 eV to phonons, so the emission peaks at 1.00 eV. Of that relaxation, 0.17 eV is the correction for the cell's size, mostly for the ions' polarisation beyond it. The motion and its forces are only those within the cell. By the forces that set off that motion, the phonons' mean energy is 45 meV, and so the Huang–Rhys factor is 20. That makes the band 0.48 eV wide at half its height in the cold, and 0.57 eV at 300 K. The two states' parabolas cross 0.27 eV up, which is the classical barrier to capture without light. Any error in HSE06's gap passes into these energies. Stiff modes rule the phonons' mean energy, and far softer ones the atoms' motion, so that Huang–Rhys factor can't be trusted. In our tests in GaN, this method's emission peaks were 0.15 to 0.9 eV too low.", "O₂ is taken as no richer than at 1000 K and 1 bar, and all else is at 0 K. No growth is in equilibrium with so unstable a crystal. Its own atoms' chemical potentials are on average 0.07 eV higher than those that are used, and one element's may be many times that, which would shift the formation energies, but not the levels.", "Each charge's spin was chosen at a k-point that splits degenerate levels, and in PBEsol unless another came close there, so a higher one may be the true one. Only its likeliest places were calculated, so a lower one may have been missed. Only the nearest neighbours are listed, so longer bonds may be left out. HSE06 often makes so wide a gap too narrow, by a few tenths of an eV or, in the widest, by over 2 eV, so levels may lie further from one edge or both than is given, and one just inside the true gap may be missed. The edges' error also passes into the formation energies of charged states, and of those with a shallow or localised carrier."]}, "run_times": {"this_property": ["Our DFT code, r²SCAN single point, 7 runs: from 6 s (8 atoms, 75 k-points) to 33 s (65 atoms, 1 k-point, spin-polarised, charged cell) on 4 vCPUs (Intel Xeon), summing to 2.3 min.", "Our DFT code, HSE06 single point with band energies (8 atoms, 75 k-points, bands at 1 k-point): 17 s on 16 vCPUs (AMD EPYC).", "Our DFT code, r²SCAN single point with band energies (8 atoms, 147 k-points, bands at 4 k-points): 8 s on 4 vCPUs (AMD EPYC).", "Our DFT code, r²SCAN DFPT Γ-point phonons, permittivity and Born charges with their ground state (8 atoms, 128 k-points, 432-point k-mesh for the density and further k-points of its own for the field's response): 28 s on 16 vCPUs (AMD EPYC).", "pydefect, finite-size charge corrections, 17 runs: 2 to 3 s each on 4 vCPUs, summing to 40 s.", "Its runs, timed or not, include those on the perfect crystal, and any on an element, but not those behind its hull of competing phases."]}}